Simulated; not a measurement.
{"formula": "CaMn6As4", "space_group": "P-6m2", "property": "orbital make-up of the electronic states", "method": {"name": "r²SCAN, with Löwdin's projections of the states", "program": "our DFT code", "known_error": "In our tests on 61 crystals, our DFT code and VASP agreed within 0.05 eV on a centre and 1 point on a share nine times in ten, but another choice of orbitals often changes a share by 10 to 60% of itself, and typically moves a centre by 0.1 eV, or by 0.3 for an early metal's d and 0.7 for a metal's p."}, "notes": ["Our DFT code projects the states on free atoms' orbitals, made orthogonal by Löwdin's method, and our own script averages over energy, so counts and shares are approximate.", "A shell's centre is the mean energy of the middle 80% of its filled states, over all its element's atoms, and its marks are the means around their 10% and 90% points. Its count includes its share of the bonds, so a formally empty shell has one too.", "Energies are from the Fermi level, and states are counted down to −12 eV, or −17 for As 4s and As 4p. A shell may have gaps between its marks, so its centre is a mean and needn't be a level. Weight in a distant band can pull a mark far out, and the centre too.", "Densities of states are of both spins, and are converged to about 5%, except beside narrow peaks and in dips. Those at the Fermi level are averaged over about 0.1 eV, so beside a steep edge they take in its tail.", "The rest of the states lies in shells that aren't named, such as most elements' outer s, or in no orbital, as between the atoms. Most metals' empty p shells aren't projected on, so their neighbours' counts and shares take in part of that weight.", "The empty d shell of Ca is projected on for the shares, and not for the counts.", "The d shell of Ca is wide enough to take in part of the neighbours' states, so its weight at the Fermi level can be too high.", "The remaining notes are on the crystal's structure and ground state.", "A non-collinear magnetic order, of which none was calculated, may be lower.", "r²SCAN can give a metal moments that are too large, or that the real one lacks, and can choose the wrong order.", "r²SCAN's large moments on Mn made several metals' volumes over 5% too large in our tests."], "caution": "The crystal's structure or ground state is in some doubt; see the notes after the results.", "structure": {"cell": {"a": 7.5, "c": 3.903}, "sites": [["Ca", "1a", 0, 0, 0], ["Mn", "3j", 0.5409, 0.4591, 0], ["Mn", "3k", 0.2036, 0.7964, 0.5], ["As", "1c", "1/3", "2/3", 0], ["As", "3k", 0.8221, 0.1779, 0.5]], "relaxed_in": "r²SCAN", "starting_structure": "a calculated one from the Alexandria database"}, "values": {"filled_shells": {"Mn 3d": {"electrons_per_atom": 5.6, "centre_eV": -3.28, "lower_mark_eV": -4.9, "upper_mark_eV": -1.2}, "As 4s": {"electrons_per_atom": 1.7, "centre_eV": -11.85, "lower_mark_eV": -12.9, "upper_mark_eV": -8.0}, "As 4p": {"electrons_per_atom": 4.4, "centre_eV": -3.88, "lower_mark_eV": -6.2, "upper_mark_eV": -1.2}}, "states_at_the_fermi_level_per_eV_per_atom": 0.098, "mean_states_per_eV_per_atom_in_ranges_from_the_fermi_level": {"−1.5 to 0 eV": 0.44, "−0.3 to 0 eV": 0.18, "0 to 0.3 eV": 0.33, "0 to 1.5 eV": 0.67}, "shares_at_the_fermi_level_percent": {"Mn 3d": 62, "As 4p": 9, "Ca 3d": 4, "As 4s": 1, "the rest": 24}, "states_at_the_fermi_level_per_eV_per_atom_of_its_element": {"Ca 3d": 0.044, "Mn 3d": 0.11, "As 4s": 0.001, "As 4p": 0.025}}, "ground_state": {"method": "r²SCAN", "program": "our DFT code", "energy_above_hull_meV_per_atom": 92, "magnetic_order": "ferrimagnetic", "kind_of_order_is_decided_in_this_method": false}, "notes_on_the_results": {"notes": ["Within 1.5 eV of the Fermi level the density of states, per eV and atom and averaged over about 0.1 eV, is highest (1.01) at the upper end of that range. Within 1.5 eV of the Fermi level it is lowest (0.087) at −0.05 eV.", "The remaining notes are on the crystal's structure and ground state.", "The magnetic order is undecided, since the lowest states are too close to rank with confidence.", "The ground state's bands, in r²SCAN, touch or overlap only slightly, and that functional can close a real gap."]}, "run_times": {"this_property": ["Our DFT code, r²SCAN single point with density of states, 2 runs (11 atoms, 324 k-points, 1,700-point k-mesh for the density of states, spin-polarised): 57 to 78 s each on 16 vCPUs (AMD EPYC).", "Of these, the runs added for the analysis of the shells (methods run: r²SCAN) used 15 vCPU-minutes.", "Of these, the runs added for the analysis of the Fermi level (methods run: r²SCAN) used 21 vCPU-minutes.", "A calculation may also rest on runs that weren't added for it."]}}